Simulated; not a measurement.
{"material": "amorphous SiO₂/largely crystalline HfO₂ with an oxide layer of 75% Pb and 25% Th", "family": "dipole layers between amorphous silica and largely crystalline hafnia", "design": {"dopant": "Pb", "codopant": "Th", "share": 25}, "added_cations_1e14_per_cm2": {"Pb": 5.44, "Th": 1.81}, "method": "Learned potentials made this structure. NEP89 quenched the two films, and PET-MAD relaxed them, and then, with every mass set to 25 u, melted the middle of the stack at 5000 K, held it at 3200 K for 4.5 ps, cooled it to 1400 K in 9 ps and then to 100 K, and relaxed it. r²SCAN at 500 eV (PAW, Γ point, dipole correction) then relaxed it for up to 12 steps, towards 0.12 eV/Å. Atoms tagged 0 stayed where the potentials put them, and those tagged 2 moved as one body. The undoped stacks' and crystalline oxides' values were calculated beforehand in the DFT code, with the same PAW files. A threshold shift is the vacuum step of a blank, which is the same stack with a layer of HfO₂, less this stack's.", "check_against_measurements": "This method missed its check: for six elements, differences between mean shifts were 0.32 V off, where 0.25 was allowed and predicting no change gives 0.44. That supports a large change's direction, and not its size. The other quantities are unchecked. No measured shift was compared for Pb. No measured shift was compared for Th.", "limits": "There is no silicon channel, gate metal or fixed charge, and the layer was put at the interface by hand. The potentials have no explicit long-range electrostatics. PET-MAD's energies favour large dipoles more than r²SCAN's do, so it probably exaggerates differences between layers. The slab's free faces can set its gap. The melt's height is fixed by an assumed volume for each oxide, which the added thickness mostly repeats.", "note": "This is one small glass. Its step scatters from glass to glass by 0.6 to 1.2 V, depending on the layer, so only the mean of many is a prediction. A state's shares are as the DFT code divides it among the atoms, and another division would give other shares.", "zero_of_the_shifts": "The blank only adds HfO₂ to HfO₂, which should shift nothing, yet its vacuum step lies 0.26 ± 0.05 V from that of the stack with no layer, for an unknown cause. So the zero of these shifts is unsure by about that much, and those from the blank were mostly more negative than the measured ones.", "threshold_shift_of_all_cells_V": {"mean": -0.705, "standard_error": 0.078, "cells": 128, "mean_from_the_stack_with_no_layer": -0.44}, "r2SCAN": {"vacuum_step_hafnia_less_silica_eV": -2.217, "slab_gap_eV": 2.714, "highest_filled_state_shares": {"Si": 0.04, "O": 0.79, "Hf": 0.0, "Pb": 0.17, "Th": 0.0}, "lowest_empty_state_shares": {"Si": 0.01, "O": 0.39, "Hf": 0.07, "Pb": 0.49, "Th": 0.03}, "threshold_shift_V": 0.304, "largest_force_left_eV_per_angstrom": 0.182, "dopants": {"Pb": {"effective_coordination_number": 3.04, "oxygen_bond_angstrom": 2.334, "share_of_its_oxygens_on_Si": 0.69, "share_of_its_oxygens_on_Hf": 0.25}, "Th": {"effective_coordination_number": 5.23, "oxygen_bond_angstrom": 2.307, "share_of_its_oxygens_on_Si": 0.55, "share_of_its_oxygens_on_Hf": 0.45}}, "Si_O_Si_bridges": 41, "oxygens_on_one_Si": 14, "O_O_bonds": 0}, "structure_from_the_learned_potentials": {"cell_angstrom": [10.5, 10.5, 30.0], "elements": "Si Si O O O O Si Si O Si Si Si O O Si O O O O O Si Si Si O Si Si O O Si Si O Si O O O O O Si Si O O O O O O O O O O O Si O Si O O O Si O O O Si O O O O O O O O Si Si O O O O O O O O Hf Hf O Hf Hf O O Hf O O Hf Hf O O O Hf O O O O O O O Hf O O Hf Hf Hf Hf O O Hf Hf O O O Hf Hf O O O O O O Hf O O Hf Hf O O O O Hf O O Hf O O O Hf O Hf O Pb O Th O Pb O Pb O O O Pb O Pb O O Pb Th O", "tags": "010100010111011111010101011000001110111100011011101101011010000110011010122222112222222112211212121211111112222112212221112122121212211111221111111111111111111111", "positions_angstrom": [[0.085, 1.847, 6.485], [1.034, 8.193, 9.556], [5.733, 1.923, 9.147], [1.118, 10.418, 13.222], [9.48, 2.924, 5.853], [9.494, 8.159, 6.425], [8.336, 3.964, 6.48], [0.566, 10.227, 11.646], [6.788, 7.422, 6.195], [0.394, 1.148, 14.044], [6.93, 0.996, 9.704], [3.496, 6.524, 15.68], [6.843, 3.628, 5.906], [4.058, 5.008, 12.432], [5.181, 5.512, 13.58], [9.666, 0.576, 14.939], [5.906, 4.58, 10.643], [7.552, 8.003, 10.784], [8.656, 5.58, 6.376], [8.04, 5.702, 15.859], [0.212, 9.227, 6.776], [0.378, 2.614, 11.52], [4.4, 2.756, 8.752], [10.134, 2.139, 12.934], [8.275, 7.118, 6.857], [8.617, 7.072, 9.991], [1.444, 9.069, 10.861], [4.267, 8.167, 5.413], [3.259, 9.254, 6.164], [3.869, 7.798, 8.532], [1.657, 8.867, 6.052], [5.261, 3.991, 6.167], [7.553, 3.577, 12.375], [8.359, 5.629, 10.745], [0.923, 1.18, 10.946], [4.216, 2.88, 5.542], [5.522, 4.331, 14.619], [6.107, 8.815, 10.504], [6.629, 2.197, 12.472], [3.686, 3.389, 10.074], [1.594, 2.156, 5.936], [10.28, 0.24, 6.289], [2.362, 7.375, 8.96], [4.895, 7.964, 9.792], [2.536, 5.293, 15.201], [8.092, 7.309, 8.477], [8.354, 1.412, 9.116], [1.421, 2.032, 14.933], [5.073, 2.621, 12.213], [3.715, 9.208, 7.734], [7.16, 4.972, 11.608], [5.789, 9.348, 11.958], [5.203, 6.975, 6.092], [6.527, 5.955, 12.756], [8.313, 3.641, 8.061], [9.523, 9.846, 11.658], [9.636, 5.947, 15.658], [0.012, 2.103, 8.086], [10.251, 7.242, 9.995], [4.516, 6.73, 7.532], [3.172, 1.799, 6.213], [5.078, 5.465, 5.467], [3.427, 1.845, 7.824], [1.444, 3.723, 11.94], [9.856, 3.244, 10.384], [3.462, 0.288, 5.656], [4.916, 3.97, 7.779], [4.596, 6.754, 14.455], [6.536, 9.966, 9.412], [9.313, 2.744, 8.954], [4.579, 3.893, 11.327], [0.502, 9.185, 8.394], [2.736, 7.893, 15.933], [4.384, 4.322, 22.774], [1.908, 2.566, 24.532], [4.717, 6.072, 24.586], [9.966, 2.564, 24.586], [1.908, 6.069, 24.532], [5.15, 10.022, 17.386], [9.576, 6.125, 19.015], [3.274, 9.568, 23.059], [7.157, 9.57, 24.53], [5.862, 7.818, 24.16], [0.61, 4.314, 24.161], [4.384, 0.82, 22.775], [1.856, 7.819, 22.573], [0.609, 7.815, 24.16], [10.066, 2.669, 17.204], [0.476, 9.525, 20.862], [0.612, 0.815, 24.161], [8.525, 9.567, 23.058], [10.288, 4.24, 19.294], [6.429, 2.37, 16.677], [9.636, 0.816, 22.774], [3.924, 2.659, 18.987], [7.107, 7.815, 22.573], [2.962, 2.624, 20.848], [1.908, 9.567, 24.532], [0.248, 7.956, 18.816], [7.158, 6.07, 24.533], [7.835, 4.876, 18.643], [3.077, 0.72, 18.951], [6.93, 4.488, 20.373], [8.266, 0.638, 18.937], [7.109, 1.212, 11.3], [1.627, 7.824, 20.469], [1.416, 4.298, 20.524], [3.273, 6.071, 23.059], [5.859, 0.818, 24.161], [4.716, 9.568, 24.585], [7.154, 2.567, 24.53], [4.232, 9.496, 19.098], [9.582, 9.519, 19.402], [9.967, 6.065, 24.583], [1.857, 4.318, 22.576], [3.023, 9.546, 20.924], [8.523, 2.565, 23.06], [8.524, 6.066, 23.058], [4.714, 2.571, 24.587], [5.768, 9.586, 20.424], [5.534, 1.811, 19.782], [3.534, 2.741, 17.024], [9.634, 4.314, 22.775], [8.066, 2.66, 20.728], [3.274, 2.57, 23.058], [7.106, 0.817, 22.574], [0.471, 2.387, 20.657], [5.859, 4.319, 24.162], [9.628, 2.286, 19.072], [7.104, 4.319, 22.576], [5.668, 6.111, 20.678], [1.857, 0.82, 22.574], [9.635, 7.817, 22.771], [6.866, 7.79, 20.424], [8.257, 9.48, 20.962], [0.448, 6.165, 20.6], [6.98, 0.779, 20.477], [10.354, 5.775, 17.147], [4.385, 7.82, 22.772], [9.966, 9.565, 24.585], [1.686, 0.729, 20.472], [8.234, 6.096, 20.859], [4.157, 6.086, 19.201], [5.537, 7.672, 18.766], [0.785, 8.853, 16.106], [9.993, 7.411, 15.075], [1.404, 3.694, 16.434], [6.862, 1.392, 13.841], [7.798, 9.516, 13.044], [2.613, 4.43, 18.876], [1.332, 5.58, 13.047], [10.364, 4.752, 14.785], [2.97, 6.069, 20.9], [4.354, 5.994, 17.012], [4.772, 1.232, 15.683], [3.01, 7.846, 18.959], [6.566, 8.406, 16.869], [0.308, 0.587, 18.889], [8.192, 7.942, 18.829], [8.48, 2.484, 15.11], [6.327, 4.497, 16.703], [5.29, 4.287, 19.006]]}, "structure_after_r2SCAN": {"cell_angstrom": [10.5, 10.5, 30.0], "elements": "Si Si O O O O Si Si O Si Si Si O O Si O O O O O Si Si Si O Si Si O O Si Si O Si O O O O O Si Si O O O O O O O O O O O Si O Si O O O Si O O O Si O O O O O O O O Si Si O O O O O O O O Hf Hf O Hf Hf O O Hf O O Hf Hf O O O Hf O O O O O O O Hf O O Hf Hf Hf Hf O O Hf Hf O O O Hf Hf O O O O O O Hf O O Hf Hf O O O O Hf O O Hf O O O Hf O Hf O Pb O Th O Pb O Pb O O O Pb O Pb O O Pb Th O", "tags": "010100010111011111010101011000001110111100011011101101011010000110011010122222112222222112211212121211111112222112212221112122121212211111221111111111111111111111", "positions_angstrom": [[0.085, 1.847, 6.485], [1.051, 8.226, 9.568], [5.733, 1.923, 9.147], [1.075, 10.565, 13.235], [9.48, 2.924, 5.853], [9.494, 8.159, 6.425], [8.336, 3.964, 6.48], [0.575, 10.319, 11.635], [6.788, 7.422, 6.195], [0.372, 1.349, 14.006], [6.92, 1.008, 9.734], [3.449, 6.914, 15.395], [6.843, 3.628, 5.906], [3.991, 5.161, 12.248], [5.089, 5.715, 13.377], [9.637, 0.812, 14.912], [5.886, 4.588, 10.555], [7.591, 8.04, 10.786], [8.656, 5.58, 6.376], [7.963, 6.087, 15.532], [0.212, 9.227, 6.776], [0.404, 2.715, 11.467], [4.4, 2.756, 8.752], [10.113, 2.284, 12.864], [8.275, 7.118, 6.857], [8.634, 7.098, 9.981], [1.443, 9.134, 10.866], [4.267, 8.167, 5.413], [3.259, 9.254, 6.164], [3.869, 7.798, 8.532], [1.657, 8.867, 6.052], [5.261, 3.991, 6.167], [7.499, 3.636, 12.334], [8.361, 5.642, 10.698], [0.959, 1.266, 10.94], [4.216, 2.88, 5.542], [5.355, 4.569, 14.478], [6.114, 8.812, 10.506], [6.552, 2.274, 12.461], [3.642, 3.404, 10.034], [1.594, 2.156, 5.936], [10.28, 0.24, 6.289], [2.362, 7.375, 8.96], [4.906, 7.961, 9.788], [2.462, 5.662, 15.045], [8.092, 7.309, 8.477], [8.36, 1.429, 9.191], [1.384, 2.286, 14.859], [5.006, 2.727, 12.194], [3.715, 9.208, 7.734], [7.127, 5.011, 11.519], [5.793, 9.33, 11.965], [5.203, 6.975, 6.092], [6.48, 6.06, 12.598], [8.313, 3.641, 8.061], [9.534, 9.942, 11.624], [9.56, 6.298, 15.337], [0.012, 2.103, 8.086], [10.271, 7.27, 10.023], [4.516, 6.73, 7.532], [3.172, 1.799, 6.213], [5.078, 5.465, 5.467], [3.427, 1.845, 7.824], [1.465, 3.831, 11.879], [9.878, 3.322, 10.341], [3.462, 0.288, 5.656], [4.916, 3.97, 7.779], [4.524, 7.033, 14.134], [6.54, 9.977, 9.436], [9.313, 2.744, 8.954], [4.531, 3.967, 11.25], [0.502, 9.185, 8.394], [2.698, 8.297, 15.582], [4.341, 4.766, 22.511], [1.864, 3.011, 24.269], [4.673, 6.516, 24.323], [9.923, 3.008, 24.324], [1.864, 6.513, 24.27], [4.997, 10.374, 17.06], [9.528, 6.517, 18.807], [3.23, 10.013, 22.796], [7.113, 10.014, 24.268], [5.818, 8.262, 23.898], [0.567, 4.758, 23.898], [4.341, 1.264, 22.512], [1.813, 8.263, 22.31], [0.566, 8.259, 23.897], [9.906, 3.054, 16.943], [0.428, 9.995, 20.597], [0.569, 1.259, 23.899], [8.481, 10.012, 22.796], [10.454, 4.686, 18.868], [6.196, 2.752, 16.664], [9.593, 1.26, 22.511], [3.961, 3.168, 18.753], [7.063, 8.259, 22.31], [2.963, 3.098, 20.597], [1.864, 10.011, 24.269], [0.157, 8.36, 18.649], [7.115, 6.514, 24.27], [7.876, 5.064, 18.464], [3.194, 1.212, 18.798], [6.794, 4.77, 20.11], [8.216, 1.135, 18.71], [7.035, 1.231, 11.343], [1.551, 8.26, 20.215], [1.439, 4.75, 20.258], [3.23, 6.515, 22.796], [5.816, 1.262, 23.898], [4.672, 10.012, 24.323], [7.111, 3.011, 24.268], [4.163, 9.894, 18.814], [9.53, 9.98, 19.138], [9.924, 6.51, 24.321], [1.813, 4.762, 22.313], [2.969, 9.955, 20.659], [8.48, 3.009, 22.797], [8.48, 6.51, 22.796], [4.67, 3.015, 24.324], [5.733, 10.162, 20.067], [5.691, 2.775, 19.89], [3.398, 3.143, 16.841], [9.591, 4.758, 22.512], [8.186, 3.082, 20.574], [3.23, 3.014, 22.796], [7.063, 1.261, 22.312], [0.482, 2.864, 20.4], [5.815, 4.763, 23.899], [9.589, 2.775, 18.858], [7.06, 4.764, 22.313], [5.646, 6.501, 20.406], [1.813, 1.264, 22.311], [9.591, 8.261, 22.509], [6.849, 8.207, 20.157], [8.213, 9.941, 20.701], [0.402, 6.56, 20.382], [6.939, 1.287, 20.237], [10.22, 6.353, 16.856], [4.342, 8.264, 22.509], [9.923, 10.01, 24.323], [1.666, 1.187, 20.206], [8.196, 6.549, 20.58], [4.117, 6.544, 18.948], [5.457, 8.137, 18.585], [0.657, 9.057, 15.786], [9.973, 7.652, 14.551], [1.323, 4.056, 16.251], [6.739, 1.544, 13.876], [7.818, 9.581, 12.991], [2.667, 4.884, 18.636], [1.266, 5.784, 12.799], [10.295, 4.996, 14.619], [2.935, 6.52, 20.653], [4.394, 6.538, 16.722], [4.642, 1.668, 15.409], [2.906, 8.265, 18.677], [6.301, 8.695, 16.517], [0.287, 1.06, 18.646], [8.118, 8.366, 18.56], [8.452, 2.714, 15.004], [6.313, 4.876, 16.468], [5.256, 4.825, 18.624]]}, "run_times": ["melt and quench of 2 cells with the learned potential PET-MAD, 64 runs (162 atoms): 2,107 to 6,017 s each on 4 vCPUs (AMD EPYC, Intel Xeon).", "r²SCAN relaxation, 128 runs (162 atoms): 150 to 1,161 s each on 16 vCPUs (AMD EPYC, Intel Xeon).", "HSE06 single point, 4 runs (162 atoms): 513 to 1,019 s each on 16 vCPUs (AMD EPYC, Intel Xeon)."]}